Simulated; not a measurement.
{"formula": "GeP2S6", "space_group": "R3", "property": "lattice thermal conductivity", "of": {"temperature_K": 300}, "method": {"name": "the phonons' Boltzmann equation with three-phonon, four-phonon and isotope scattering, and wave-like tunnelling between branches, on forces from r²SCAN+rVV10", "program": "The DFT code, phono3py 4.13 and FourPhonon 1.3, with our own scripts for the force constants", "known_error": "In our test of r²SCAN+rVV10 near 300 K on 14 crystals of layers or chains, and none of molecules, it was typically a factor of 1.4 from the measured value, and mostly too high."}, "notes": ["The crystal is taken as perfectly ordered, and any mixing of its elements on one kind of site, as in a solid solution, would usually lower the conductivity, and greatly if their masses differ widely.", "The conductivity is a mean over directions, for the perfect lattice as it is at 0 K, whether or not that survives to this temperature.", "The force constants were fitted to the forces in 158 randomly displaced supercells, with Born charges found by perturbation theory with r²SCAN.", "Across weak bonds the value is the least sure: in three layered crystals, other random supercells moved it by 11 to 24%, and the ratio of the best direction to the worst by up to 37%.", "The strongest bonds set the cubic forces' share, which says little of a loosely held atom.", "The carriers' medians are weighted by the heat that each mode carries, and that of the free path needn't be the product of the other two. These medians follow whichever modes still carry the heat, so more scattering can raise them.", "The carriers' speed along a direction is only its part that way, and the figures that name no direction are of the mean.", "Branches are counted from the lowest at each wavevector.", "The phonons' mesh has 1,089 wavevectors, and a listed mode's share of the heat is that of all its equivalent wavevectors together. The modes nearest Γ also stand for the longer waves that the mesh misses, so their shares, and those of the lowest frequencies, depend on the mesh.", "Tunnelling between branches is in the conductivity, and is left out of the shares of the heat and of the medians.", "The grains' walls are taken to scatter every phonon. The values by axis within one grain include tunnelling.", "An element's sites are numbered in the order in which the structure lists them.", "Wavevectors q are in the reciprocal axes of the conventional cell.", "The remaining notes are on the crystal's structure and ground state.", "The gap in r²SCAN+rVV10 is typically 20 to 30% too narrow, by our tests."], "values": {"conductivity_W_per_m_K": 6.3, "conductivity_by_axis_W_per_m_K": {"a": 8.4, "b": 8.4, "c": 1.9}, "isotopically_pure_conductivity_W_per_m_K": 6.3, "conductivity_in_100_nm_grains_W_per_m_K": 3.5, "conductivity_by_axis_within_one_100_nm_grain_W_per_m_K": {"a": 4.8, "b": 4.8, "c": 1.0}, "frequency_below_which_heat_is_carried_in_100_nm_grains_cm-1": {"50%": 61, "90%": 105}, "percent_of_heat_by_the_lowest_three_branches_in_100_nm_grains": 91, "lattice_thermal_diffusivity_mm2_per_s": 3.8, "isochoric_heat_capacity_MJ_per_m3_K": 1.65, "heat_carriers": {"median_free_path_nm": 76, "median_speed_km_per_s": 3.2, "median_lifetime_ps": 21, "percent_of_heat_capacity_that_carries_half_the_heat": 0.9}, "heat_carriers_along_the_best_direction": {"median_speed_km_per_s": 3.0, "median_lifetime_ps": 19, "percent_of_heat_capacity_that_carries_half_the_heat": 0.54}, "heat_carriers_along_the_worst_direction": {"median_speed_km_per_s": 2.1, "median_lifetime_ps": 34, "percent_of_heat_capacity_that_carries_half_the_heat": 0.12}, "frequency_below_which_heat_is_carried_cm-1": {"50%": 54, "90%": 88}, "percent_of_heat_by_frequency_cm-1": {"0 to 40": 38, "40 to 60": 22, "60 to 80": 23, "80 to 100": 11, "100 to 120": 3, "over 120": 3}, "percent_of_heat_by_branch": {"1": 22, "2": 29, "3": 45, "4": 1, "5": 1, "6": 1, "7 to 27": 2}, "modes_that_carry_the_most_heat": [{"branch": 3, "at": "q = (1/11, 0, 0)", "equivalent_wavevectors": 6, "frequency_cm-1": 35, "speed_km_per_s": 5.8, "lifetime_ps": 50, "percent_of_heat": 6.0}, {"branch": 3, "at": "q = (0, 1/11, 1/3)", "equivalent_wavevectors": 6, "frequency_cm-1": 37, "speed_km_per_s": 5.6, "lifetime_ps": 40, "percent_of_heat": 3.9}, {"branch": 3, "at": "q = (1/11, 0, 1/3)", "equivalent_wavevectors": 6, "frequency_cm-1": 37, "speed_km_per_s": 5.6, "lifetime_ps": 40, "percent_of_heat": 3.8}, {"branch": 2, "at": "q = (1/11, 0, 0)", "equivalent_wavevectors": 6, "frequency_cm-1": 22, "speed_km_per_s": 3.6, "lifetime_ps": 68, "percent_of_heat": 3.1}, {"branch": 3, "at": "q = (1/11, 1/11, 0)", "equivalent_wavevectors": 6, "frequency_cm-1": 60, "speed_km_per_s": 5.3, "lifetime_ps": 23, "percent_of_heat": 1.8}, {"branch": 2, "at": "q = (0, 1/11, 1/3)", "equivalent_wavevectors": 6, "frequency_cm-1": 24, "speed_km_per_s": 3.2, "lifetime_ps": 54, "percent_of_heat": 1.7}, {"branch": 1, "at": "q = (1/11, 0, 1/3)", "equivalent_wavevectors": 6, "frequency_cm-1": 23, "speed_km_per_s": 2.9, "lifetime_ps": 64, "percent_of_heat": 1.7}, {"branch": 2, "at": "q = (1/11, 0, 1/3)", "equivalent_wavevectors": 6, "frequency_cm-1": 24, "speed_km_per_s": 3.2, "lifetime_ps": 49, "percent_of_heat": 1.6}], "heat_capacity_weighted_anharmonic_linewidth_percent_of_frequency": 1.6, "cubic_forces_at_classical_thermal_displacements_percent_of_harmonic": 15, "four_phonon_percent_of_heat_carrying_phonons_scattering": 5, "tunnelling_percent_of_conductivity": 2}, "structure": {"cell": {"a": 5.881, "c": 19.144}, "sites": [["Ge", "3a", 0, 0, 0], ["P", "3a", 0, 0, 0.2755], ["P", "3a", 0, 0, 0.39], ["S", "9b", 0.0113, 0.3548, 0.7497], ["S", "9b", 0.0129, 0.6565, 0.5833]], "relaxed_in": "r²SCAN+rVV10", "starting_structure": "a calculated one from the Alexandria database"}, "ground_state": {"method": "r²SCAN+rVV10", "program": "dft", "energy_above_hull_meV_per_atom": 14, "magnetic_order": "none"}, "notes_on_the_results": {"notes": ["The conductivity would be 6% higher without four-phonon scattering, and 2% lower in the relaxation-time approximation.", "Our own correction for the longest sound waves, which phono3py's mesh samples poorly, gives 11% of the conductivity.", "By the fitted force constants, the lowest optical mode at Γ is 98 cm⁻¹, with 92% of its kinetic energy on S (47% on S1 and 45% on S2); and the lowest mode of the waves that double the cell, at q = (0, 0, 3/2), is 28 cm⁻¹, moving the atoms mostly perpendicular to c, with 56% of its kinetic energy on S (29% on S1 and 27% on S2), 25% on Ge and 19% on P. Under 40 cm⁻¹ the fit can be off by tens of cm⁻¹, and can hide a weak instability. A mode can be low because its atoms are heavy, so these shares needn't show which atom is held most loosely.", "A separate calculation of its harmonic spectrum, by frozen waves, found no imaginary mode at its own wavevectors."]}, "run_times": {"this_property": ["Drawing of randomly displaced supercells: 2 s on 4 vCPUs (AMD EPYC).", "r²SCAN+rVV10 single point, 130 runs: from 5 s (36 atoms, 12 k-points) to 21 s (45 atoms, 3×3×3 k-mesh) on 16 vCPUs (AMD EPYC), summing to 18 min.", "r²SCAN+rVV10 single point, 32 runs (27 atoms): from 11 s to 14 s (both of those: 12 k-points) on 4 vCPUs (AMD EPYC), summing to 7.0 min.", "r²SCAN DFPT permittivity and Born charges with their ground state (9 atoms, 128 k-points, further k-points of its own for the field's response): 14 s on 16 vCPUs (AMD EPYC).", "phono3py and FourPhonon, phonon Boltzmann transport with three-phonon scattering and randomly sampled four-phonon processes, after a fit of force constants to given forces (9 atoms, 1,089 three-phonon q-points): 3.5 min on 16 vCPUs (AMD EPYC).", "Together these used 6.3 vCPU-hours."]}}